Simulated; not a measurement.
{"material": "amorphous Fe₆₉P₁₇Ti₁₄", "nominal_atomic_percent": {"Fe": 69.0, "P": 17.0, "Ti": 14.0}, "how_its_cells_were_made": "The learned potential PET-OMat-S 1.0 cooled 4 melts of about 100 atoms (starting temperature 1600 to 1700 K) at 18 to 19 K/ps, with its pressure corrected to DFT's, to 45% of their starting temperature, and then to 300 K in a few ps. VASP, in r²SCAN at one k-point, with collinear spin from a ferromagnetic start, then relaxed each glass's atoms and volume at 0 K. So fast a quench leaves more disorder than a real glass has, and the composition may really crystallise or unmix.", "cell": "Number 3 of 4. One cell's values scatter about the glass's.", "atoms_in_the_cell": {"Fe": 67, "P": 16, "Ti": 14}, "structure": {"method": "A learned potential's quench, relaxed in r²SCAN by VASP.", "cubic_cell_side_angstrom": 10.682, "positions_angstrom": {"Fe": [[10.15, 0.25, 9.05], [1.99, 2.7, 6.49], [6.32, 2.63, 3.21], [8.82, 5.74, 0.47], [8.17, 10.21, 7.82], [4.27, 8.35, 5.48], [6.13, 0.2, 2.5], [3.06, 6.37, 3.83], [7.42, 8.62, 2.8], [5.37, 5.69, 9.56], [3.61, 10.0, 9.47], [2.04, 2.46, 0.94], [0.38, 7.38, 7.09], [2.42, 4.48, 2.46], [7.51, 4.38, 9.17], [0.46, 8.17, 2.58], [3.55, 0.38, 1.32], [5.78, 5.08, 3.19], [8.56, 8.15, 0.71], [9.89, 1.51, 6.84], [8.12, 2.27, 4.83], [3.63, 1.75, 9.89], [7.16, 2.18, 0.69], [1.69, 0.71, 7.9], [1.19, 9.12, 9.03], [9.53, 8.4, 9.1], [8.53, 7.93, 7.02], [5.57, 3.03, 9.53], [2.47, 9.03, 7.13], [4.44, 8.76, 0.94], [5.58, 0.5, 0.03], [10.48, 9.58, 0.43], [2.69, 6.71, 6.56], [0.15, 5.65, 2.46], [7.31, 4.49, 5.01], [4.33, 5.83, 1.37], [6.17, 3.39, 7.08], [2.09, 8.88, 0.55], [9.3, 5.79, 6.31], [7.87, 6.29, 2.59], [8.71, 3.7, 7.11], [6.01, 0.74, 8.41], [6.33, 9.01, 6.74], [0.87, 0.82, 5.42], [0.78, 6.23, 4.87], [8.17, 1.96, 9.06], [3.6, 7.39, 9.58], [10.12, 1.45, 3.68], [9.67, 7.86, 4.68], [1.34, 6.7, 9.28], [5.15, 7.46, 3.17], [4.04, 1.88, 7.47], [6.89, 5.83, 7.31], [1.54, 0.49, 10.42], [8.15, 10.47, 10.33], [3.28, 4.57, 10.34], [9.51, 5.77, 8.65], [2.15, 6.53, 1.06], [10.56, 2.69, 8.91], [6.31, 6.98, 0.85], [4.92, 5.79, 5.5], [10.52, 9.68, 6.85], [2.1, 2.44, 3.94], [9.31, 10.03, 2.44], [4.11, 9.87, 3.49], [6.63, 4.55, 0.9], [1.73, 8.57, 4.84]], "P": [[4.44, 10.17, 7.3], [8.96, 3.55, 10.61], [4.19, 1.42, 3.41], [7.61, 1.53, 6.86], [4.82, 7.06, 7.53], [8.13, 1.31, 2.67], [2.11, 3.05, 8.88], [2.4, 4.66, 5.38], [0.0, 7.07, 0.47], [6.6, 9.3, 0.83], [6.11, 9.32, 4.43], [0.47, 3.14, 2.43], [2.84, 8.32, 2.65], [10.59, 9.85, 4.31], [9.25, 5.6, 4.15], [7.61, 6.74, 9.49]], "Ti": [[8.71, 3.76, 2.49], [1.44, 0.02, 2.53], [0.57, 4.46, 0.14], [3.85, 4.6, 7.73], [10.62, 3.62, 4.93], [4.56, 2.99, 1.48], [0.84, 4.8, 7.49], [9.99, 1.49, 0.81], [6.13, 8.65, 9.13], [5.71, 0.83, 5.48], [7.15, 7.11, 4.99], [4.47, 3.39, 4.9], [8.33, 10.26, 5.13], [3.06, 0.39, 5.41]]}}, "density": {"method": "The volume that VASP's r²SCAN gave after the learned potential's quench.", "known_error": "Against 31 measured amorphous metals it was 3% high on average, and its root-mean-square error in a change was 9%.", "g_per_cm3": 6.69}}